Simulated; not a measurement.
{"subject": "A step of wet etching: the Si–O bond of SiF₃–OSiH₃, attacked in water by HF₂⁻, with 4 further water molecules", "context": "The cluster is a free molecule that stands for one site of SiO₂, with no lattice to hold it. The etchant is met in buffered and dilute HF. Clusters and etchants are crossed systematically, so this needn't be a workable etch, and one step's rate isn't a film's etch rate.", "cluster_smiles": "F[Si:1](F)(F)[O:2][SiH3]", "etchant_smiles": "[F-:3].F", "numbered_atoms": "1 is the centre, 2 leaves it, and 3 or an atom like it attacks. Protons on N, O, S and halogens are free to move, so the names are of the starting forms.", "total_charge": -1, "method": {"search": "A learned potential (OrbMol-v2), with a correction for the solvent that we fitted to DFT, searched at random for the complexes, intermediates and saddles, with protons passing directly or by way of the other molecules. It kept only paths on which the named etchant breaks the named bond, though a water may bind the centre too, and which leave the cluster's other bonds whole. So an attack by another of the molecules, on another bond or on a capping group may be faster. Most of that search ran on a quicker network that we taught to copy the potential, which then refined the lowest. All structures are closed shells, so no path by way of radicals, or of the solid's own electrons and holes, was searched.", "structures_and_vibrations": "B3LYP-D4 in PySCF, in a C-PCM continuum of water with SMD's radii (but at least 2 Å for metals), then converged the lowest candidates, followed each saddle downhill to both its ends by relaxations in short steps, and gave the vibrations, by differences of its forces. Its basis is def2-SVP on H to F, and def2-TZVP on heavier atoms without the main groups' f functions, with diffuse functions on N, chalcogens and halogens. Every structure, vibration and energy here is from DFT or beyond. ", "energies": "Final energies are single points by PySCF, in the def2-TZVPD basis with density fitting, in SMD's continuum of water at 25 °C, with SMD18's radii for Br and I and at least 2 Å for each metal. Elements past Kr have def2's scalar-relativistic core potentials, and there is no other relativity, no spin–orbit coupling and no counterpoise correction. The second continuum is C-PCM, with 1.2 times the van der Waals radii (1.32 Å for H, and at least 2.4 Å for metals) and no surface tensions. The values in a vacuum are on the same structures. There most ions with two or more negative charges don't bind their last electrons, which only the basis holds in. CCSD(T) is a composite estimate of its basis limit in a vacuum, with ωB97M-V's solvation energy added: Hartree–Fock in quadruple zeta, MP2's correlation extrapolated from triple and quadruple zeta (both by PySCF), and Psi4's DLPNO-CCSD(T) less its local MP2 in triple zeta, with its normal cut-offs, but for a tight one on pairs and looser ones on triples. The bases are jun-cc-pV(n+d)Z for H, B to F and Al to Cl, cc-pwCVnZ for the d block, and aug-cc-pwCVnZ less its highest diffuse shell for the heavier p block, with core potentials from Cu on. The d block's outer cores and the heavier p block's d shells are correlated, and other cores are frozen. On 14 small reactions of ours, the local approximation was 0.014 eV (0.6% of their mean size) from canonical CCSD(T) on average, and at most 0.04 eV (3%), and bound every complex a little too weakly.", "charges_and_bond_orders": "Charges, Wiberg's bond orders (both in intrinsic atomic orbitals) and frontier levels are ωB97M-V's in SMD. Atoms are numbered by their lines in that point's own structure, and angles are in degrees.", "free_energies": "A free energy adds to each method's energy the zero-point and thermal terms of a rigid rotor and harmonic oscillator, with Grimme's free-rotor entropy for soft modes, at 1 mol/L. Each state is the lowest arrangement that was found for it, with no symmetry number or entropy of conformers, so values are for one bond. Changes of conformer and of hydrogen bonds, the moves of protons away from an intermediate's centre or within the reactants' and products' complexes, and a metal's uptake of water are all taken to be fast.", "barriers_and_rates": "The barrier is the largest rise in free energy along the path, from the separate reactants, their complex, or any intermediate that is reached before that rise's top. B3LYP-D4, with estimated thermal terms, judges which minima off the path are so reached. But where such a minimum seemed deep enough to raise the barrier, and its way in lay within about 30 kJ/mol of that top, ωB97M-V at 25 °C settles it for all methods. Every method's barrier is along the path that is lowest by ωB97M-V, which needn't be its own lowest. Rates are Eyring's, with no tunnelling or recrossing. The continuum is that of pure water at 25 °C at every temperature, which is a rough stand-in for a hot or concentrated bath, and its own entropy is counted in the energy. Bringing molecules together costs a gas's entropy here, so a barrier from the separate reactants probably grows too fast with temperature, by roughly 15 kJ/mol in 100 K, and these rates give no reliable activation energy."}, "known_errors": "These calculations missed their check against measurements, in every method. On 31 measured rates of molecules in water, ωB97M-V's barriers are 13 kJ/mol (17%) off on average, which is over a hundredfold in rate. It orders 49 of 53 clearly different pairs of molecules' rates rightly, but its differences are about as far off as the measured ones are large. Against 19 etch rates of Si, Ge and their compounds, each taken as one site's barrier, it's 27 kJ/mol (30%) off, and orders only 16 of 21 clear pairs rightly, so it doesn't predict selectivities. Its 22 activation energies are 30 kJ/mol (51%) too low on average. No molecule tested an oxidation, fluoride's attack on Si, or any bond of Si or Ge but Si–O, and nothing tested HfO₂, ZrO₂, a low-k film or any III–V compound but AlN. For Si–O bonds, ωB97M-V's barriers are 13 kJ/mol (19%) too high on average for four methylsiloxanes with H₃O⁺ and OH⁻, but 30 (30%) too low against six etch rates of silica. In our own tests, three new searches in place of the one, with an earlier and less thorough way of following them up, moved 102 barriers by 4 kJ/mol (6%) on average, 13 of them by over 10, and by at most 26. Converging and vibrating the structures again in a triple-zeta basis on every atom moved 21 smaller cases' barriers by 1.2 kJ/mol (1.4%) on average, and by at most 4. The forces leave out the grid's response. Adding it, on a finer grid, moved 34 structures' free energies by 0.3 kJ/mol on average (0.4% of a typical barrier), and by at most 3.", "separate_reactants": {"about": "The zero of every level is the cluster alone at 1 mol/L, and the etchant together with its waters at 1 mol/L, each in the continuum. The etchant's waters are arranged as in a further search, for forms with fewer hydrogen bonds, whose softer vibrations lower the free energy. ", "cluster": {"centre": "Si2", "centre's_charge": 2.16, "centre's_neighbours": [{"atoms": "Si2–O5", "group": "O(Si), which leaves", "length_ang": 1.569, "bond_order": 0.81, "charge": -1.02, "hydrogen_bonds_accepted": 0}, {"atoms": "Si2–F1", "group": "F", "length_ang": 1.585, "bond_order": 0.66, "charge": -0.57, "hydrogen_bonds_accepted": 0, "angle_from_the_leaving_atom": 112}, {"atoms": "Si2–F3", "group": "F", "length_ang": 1.586, "bond_order": 0.66, "charge": -0.57, "hydrogen_bonds_accepted": 0, "angle_from_the_leaving_atom": 112}, {"atoms": "Si2–F4", "group": "F", "length_ang": 1.586, "bond_order": 0.66, "charge": -0.57, "hydrogen_bonds_accepted": 0, "angle_from_the_leaving_atom": 112}], "highest_filled_eV": -11.712, "lowest_empty_eV": 0.612}, "etchant_with_its_waters": {"molecules": "HF₂⁻ + 4 H₂O", "highest_filled_eV": -11.241, "imaginary_modes_counted_as_real_per_cm": ["29i", "7i"]}}, "mechanism": "associative: the centre takes a new group, and the bond breaks afterwards", "lowest_path_found": [{"point": "the reactants' complex", "molecules": "Si₂H₃OF₃ + HF₂⁻ + 4 H₂O", "free_energy_at_25_C_kJ_per_mol": {"ωB97M-V": 27.4, "PBE0-D3(BJ)": 31.3, "r²SCAN-D4": 20.3, "LC-ωPBE-D3(BJ)": 34.2, "ωB97M-V in C-PCM": 30.9}, "energy_without_thermal_terms_by_ωB97M-V_kJ_per_mol": -41.3, "centre": "Si2", "centre's_charge": 2.12, "centre's_neighbours": [{"atoms": "Si2–O5", "group": "O(Si), which leaves", "length_ang": 1.58, "bond_order": 0.8, "charge": -1.01, "hydrogen_bonds_accepted": 0}, {"atoms": "Si2–F1", "group": "F", "length_ang": 1.585, "bond_order": 0.66, "charge": -0.57, "hydrogen_bonds_accepted": 0, "angle_from_the_leaving_atom": 115}, {"atoms": "Si2–F3", "group": "F", "length_ang": 1.583, "bond_order": 0.66, "charge": -0.56, "hydrogen_bonds_accepted": 0, "angle_from_the_leaving_atom": 115}, {"atoms": "Si2–F4", "group": "F", "length_ang": 1.594, "bond_order": 0.65, "charge": -0.58, "hydrogen_bonds_accepted": 0, "angle_from_the_leaving_atom": 108}]}, {"point": "saddle 1", "what": "Between the two ends of its descents, Si2–F8 forms and H16 moves from F8 to F7.", "unstable_mode_per_cm": "97i", "that_mode_mostly_changes": ["Si2–F8"], "free_energy_at_25_C_kJ_per_mol": {"ωB97M-V": 33.1, "PBE0-D3(BJ)": 37.5, "r²SCAN-D4": 27.8, "LC-ωPBE-D3(BJ)": 40.5, "ωB97M-V in C-PCM": 33.4}, "energy_without_thermal_terms_by_ωB97M-V_kJ_per_mol": -35.4, "centre": "Si2", "centre's_charge": 2.09, "centre's_neighbours": [{"atoms": "Si2–O5", "group": "O(Si), which leaves", "length_ang": 1.593, "bond_order": 0.78, "charge": -1.02, "hydrogen_bonds_accepted": 0}, {"atoms": "Si2–F1", "group": "F", "length_ang": 1.591, "bond_order": 0.65, "charge": -0.57, "hydrogen_bonds_accepted": 0, "angle_from_the_leaving_atom": 118}, {"atoms": "Si2–F3", "group": "F", "length_ang": 1.593, "bond_order": 0.64, "charge": -0.56, "hydrogen_bonds_accepted": 0, "angle_from_the_leaving_atom": 118}, {"atoms": "Si2–F4", "group": "F", "length_ang": 1.612, "bond_order": 0.62, "charge": -0.59, "hydrogen_bonds_accepted": 0, "angle_from_the_leaving_atom": 103}, {"atoms": "Si2–F8", "group": "F", "length_ang": 2.365, "bond_order": 0.15, "charge": -0.59, "hydrogen_bonds_accepted": 1, "angle_from_the_leaving_atom": 80}], "other_changing_bonds": [{"atoms": "F7–H16", "length_ang": 1.137, "bond_order": 0.41}, {"atoms": "F8–H16", "length_ang": 1.144, "bond_order": 0.4}]}, {"point": "intermediate 1", "what": "an adduct", "molecules": "Si₂H₃OF₄⁻ + HF + 4 H₂O", "free_energy_at_25_C_kJ_per_mol": {"ωB97M-V": -14.3, "PBE0-D3(BJ)": -14.4, "r²SCAN-D4": -21.2, "LC-ωPBE-D3(BJ)": -10.7, "ωB97M-V in C-PCM": -17.2}, "energy_without_thermal_terms_by_ωB97M-V_kJ_per_mol": -92.3, "centre": "Si2", "centre's_charge": 2.05, "centre's_neighbours": [{"atoms": "Si2–O5", "group": "O(Si), which leaves", "length_ang": 1.645, "bond_order": 0.7, "charge": -1.03, "hydrogen_bonds_accepted": 0}, {"atoms": "Si2–F1", "group": "F", "length_ang": 1.633, "bond_order": 0.6, "charge": -0.6, "hydrogen_bonds_accepted": 0, "angle_from_the_leaving_atom": 121}, {"atoms": "Si2–F3", "group": "F", "length_ang": 1.645, "bond_order": 0.58, "charge": -0.58, "hydrogen_bonds_accepted": 1, "angle_from_the_leaving_atom": 120}, {"atoms": "Si2–F4", "group": "F", "length_ang": 1.692, "bond_order": 0.52, "charge": -0.64, "hydrogen_bonds_accepted": 0, "angle_from_the_leaving_atom": 93}, {"atoms": "Si2–F7", "group": "F", "length_ang": 1.708, "bond_order": 0.5, "charge": -0.61, "hydrogen_bonds_accepted": 1, "angle_from_the_leaving_atom": 91}]}, {"point": "saddle 2", "what": "Between the two ends of its descents, Si2–F7 forms, H18 moves from O10 to O11 and H20 moves from F7 to O10.", "unstable_mode_per_cm": "52i", "that_mode_mostly_changes": ["Si2–F7"], "free_energy_at_25_C_kJ_per_mol": {"ωB97M-V": 6.5, "PBE0-D3(BJ)": 14.2, "r²SCAN-D4": 1.0, "LC-ωPBE-D3(BJ)": 15.0, "ωB97M-V in C-PCM": 5.5}, "energy_without_thermal_terms_by_ωB97M-V_kJ_per_mol": -76.6, "centre": "Si2", "centre's_charge": 2.03, "centre's_neighbours": [{"atoms": "Si2–O5", "group": "O(Si), which leaves", "length_ang": 1.688, "bond_order": 0.63, "charge": -1.01, "hydrogen_bonds_accepted": 1}, {"atoms": "Si2–F1", "group": "F", "length_ang": 1.69, "bond_order": 0.51, "charge": -0.6, "hydrogen_bonds_accepted": 1, "angle_from_the_leaving_atom": 88}, {"atoms": "Si2–F3", "group": "F", "length_ang": 1.634, "bond_order": 0.58, "charge": -0.61, "hydrogen_bonds_accepted": 0, "angle_from_the_leaving_atom": 105}, {"atoms": "Si2–F4", "group": "F", "length_ang": 1.654, "bond_order": 0.58, "charge": -0.61, "hydrogen_bonds_accepted": 0, "angle_from_the_leaving_atom": 152}, {"atoms": "Si2–F7", "group": "FH", "length_ang": 2.655, "bond_order": 0.08, "charge": -0.55, "hydrogen_bonds_accepted": 0, "angle_from_the_leaving_atom": 78}, {"atoms": "Si2–F8", "group": "F", "length_ang": 1.685, "bond_order": 0.53, "charge": -0.62, "hydrogen_bonds_accepted": 0, "angle_from_the_leaving_atom": 90}], "other_changing_bonds": [{"atoms": "F7–H20", "length_ang": 1.014, "bond_order": 0.55}, {"atoms": "O10–H20", "length_ang": 1.41, "bond_order": 0.26}]}, {"point": "intermediate 2", "what": "an adduct", "molecules": "Si₂H₃OF₅²⁻ + H₃O⁺ + 3 H₂O", "free_energy_at_25_C_kJ_per_mol": {"ωB97M-V": -34.2, "PBE0-D3(BJ)": -24.7, "r²SCAN-D4": -44.5, "LC-ωPBE-D3(BJ)": -27.3, "ωB97M-V in C-PCM": -31.9}, "energy_without_thermal_terms_by_ωB97M-V_kJ_per_mol": -122.9, "centre": "Si2", "centre's_charge": 1.98, "centre's_neighbours": [{"atoms": "Si2–O5", "group": "O(Si), which leaves", "length_ang": 1.793, "bond_order": 0.49, "charge": -0.98, "hydrogen_bonds_accepted": 1}, {"atoms": "Si2–F1", "group": "F", "length_ang": 1.703, "bond_order": 0.5, "charge": -0.64, "hydrogen_bonds_accepted": 0, "angle_from_the_leaving_atom": 89}, {"atoms": "Si2–F3", "group": "F", "length_ang": 1.728, "bond_order": 0.47, "charge": -0.62, "hydrogen_bonds_accepted": 1, "angle_from_the_leaving_atom": 90}, {"atoms": "Si2–F4", "group": "F", "length_ang": 1.697, "bond_order": 0.52, "charge": -0.65, "hydrogen_bonds_accepted": 0, "angle_from_the_leaving_atom": 179}, {"atoms": "Si2–F7", "group": "F", "length_ang": 1.73, "bond_order": 0.47, "charge": -0.62, "hydrogen_bonds_accepted": 1, "angle_from_the_leaving_atom": 90}, {"atoms": "Si2–F8", "group": "F", "length_ang": 1.694, "bond_order": 0.51, "charge": -0.65, "hydrogen_bonds_accepted": 0, "angle_from_the_leaving_atom": 90}], "imaginary_modes_counted_as_real_per_cm": ["9i"]}, {"point": "saddle 3", "what": "Between the two ends of its descents, H21 moves from O11 to O5.", "unstable_mode_per_cm": "472i", "that_mode_mostly_changes": ["O11–H21", "O5–H21"], "free_energy_at_25_C_kJ_per_mol": {"ωB97M-V": -37.0, "PBE0-D3(BJ)": -27.5, "r²SCAN-D4": -47.4, "LC-ωPBE-D3(BJ)": -29.3, "ωB97M-V in C-PCM": -35.0}, "energy_without_thermal_terms_by_ωB97M-V_kJ_per_mol": -122.5, "note": "By ωB97M-V, with the thermal terms, it lies under a neighbouring minimum, and so is no barrier from that side.", "centre": "Si2", "centre's_charge": 1.99, "centre's_neighbours": [{"atoms": "Si2–O5", "group": "OH(Si), which leaves", "length_ang": 1.841, "bond_order": 0.44, "charge": -0.9, "hydrogen_bonds_accepted": 0}, {"atoms": "Si2–F1", "group": "F", "length_ang": 1.695, "bond_order": 0.5, "charge": -0.63, "hydrogen_bonds_accepted": 0, "angle_from_the_leaving_atom": 87}, {"atoms": "Si2–F3", "group": "F", "length_ang": 1.714, "bond_order": 0.49, "charge": -0.62, "hydrogen_bonds_accepted": 1, "angle_from_the_leaving_atom": 89}, {"atoms": "Si2–F4", "group": "F", "length_ang": 1.682, "bond_order": 0.54, "charge": -0.64, "hydrogen_bonds_accepted": 0, "angle_from_the_leaving_atom": 179}, {"atoms": "Si2–F7", "group": "F", "length_ang": 1.714, "bond_order": 0.49, "charge": -0.62, "hydrogen_bonds_accepted": 1, "angle_from_the_leaving_atom": 89}, {"atoms": "Si2–F8", "group": "F", "length_ang": 1.698, "bond_order": 0.5, "charge": -0.62, "hydrogen_bonds_accepted": 1, "angle_from_the_leaving_atom": 89}], "other_changing_bonds": [{"atoms": "O5–H21", "length_ang": 1.181, "bond_order": 0.44}, {"atoms": "O11–H21", "length_ang": 1.235, "bond_order": 0.39}]}, {"point": "intermediate 3", "what": "an adduct", "molecules": "Si₂H₄OF₅⁻ + 4 H₂O", "free_energy_at_25_C_kJ_per_mol": {"ωB97M-V": -40.1, "PBE0-D3(BJ)": -29.0, "r²SCAN-D4": -46.4, "LC-ωPBE-D3(BJ)": -32.5, "ωB97M-V in C-PCM": -40.7}, "energy_without_thermal_terms_by_ωB97M-V_kJ_per_mol": -125.5, "centre": "Si2", "centre's_charge": 2.0, "centre's_neighbours": [{"atoms": "Si2–O5", "group": "OH(Si), which leaves", "length_ang": 1.878, "bond_order": 0.4, "charge": -0.86, "hydrogen_bonds_accepted": 0}, {"atoms": "Si2–F1", "group": "F", "length_ang": 1.691, "bond_order": 0.51, "charge": -0.63, "hydrogen_bonds_accepted": 0, "angle_from_the_leaving_atom": 86}, {"atoms": "Si2–F3", "group": "F", "length_ang": 1.711, "bond_order": 0.49, "charge": -0.62, "hydrogen_bonds_accepted": 1, "angle_from_the_leaving_atom": 88}, {"atoms": "Si2–F4", "group": "F", "length_ang": 1.677, "bond_order": 0.54, "charge": -0.64, "hydrogen_bonds_accepted": 0, "angle_from_the_leaving_atom": 179}, {"atoms": "Si2–F7", "group": "F", "length_ang": 1.712, "bond_order": 0.49, "charge": -0.61, "hydrogen_bonds_accepted": 1, "angle_from_the_leaving_atom": 88}, {"atoms": "Si2–F8", "group": "F", "length_ang": 1.681, "bond_order": 0.52, "charge": -0.64, "hydrogen_bonds_accepted": 0, "angle_from_the_leaving_atom": 88}]}, {"point": "saddle 4", "what": "Between the two ends of its descents, Si2–O5 breaks.", "unstable_mode_per_cm": "58i", "that_mode_mostly_changes": ["Si2–O5"], "free_energy_at_25_C_kJ_per_mol": {"ωB97M-V": -14.4, "PBE0-D3(BJ)": -5.7, "r²SCAN-D4": -19.3, "LC-ωPBE-D3(BJ)": -2.6, "ωB97M-V in C-PCM": -15.9}, "energy_without_thermal_terms_by_ωB97M-V_kJ_per_mol": -96.4, "centre": "Si2", "centre's_charge": 2.08, "centre's_neighbours": [{"atoms": "Si2–O5", "group": "OH(Si), which leaves", "length_ang": 3.105, "bond_order": 0.04, "charge": -0.9, "hydrogen_bonds_accepted": 1}, {"atoms": "Si2–F1", "group": "F", "length_ang": 1.637, "bond_order": 0.59, "charge": -0.6, "hydrogen_bonds_accepted": 0, "angle_from_the_leaving_atom": 73}, {"atoms": "Si2–F3", "group": "F", "length_ang": 1.68, "bond_order": 0.54, "charge": -0.62, "hydrogen_bonds_accepted": 1, "angle_from_the_leaving_atom": 87}, {"atoms": "Si2–F4", "group": "F", "length_ang": 1.688, "bond_order": 0.53, "charge": -0.61, "hydrogen_bonds_accepted": 1, "angle_from_the_leaving_atom": 83}, {"atoms": "Si2–F7", "group": "F", "length_ang": 1.621, "bond_order": 0.6, "charge": -0.6, "hydrogen_bonds_accepted": 0, "angle_from_the_leaving_atom": 177}, {"atoms": "Si2–F8", "group": "F", "length_ang": 1.637, "bond_order": 0.59, "charge": -0.59, "hydrogen_bonds_accepted": 0, "angle_from_the_leaving_atom": 69}]}, {"point": "the products' complex", "molecules": "SiH₂OF₅⁻ + SiH₄O + 3 H₂O", "free_energy_at_25_C_kJ_per_mol": {"ωB97M-V": -37.9, "PBE0-D3(BJ)": -29.2, "r²SCAN-D4": -43.2, "LC-ωPBE-D3(BJ)": -30.2, "ωB97M-V in C-PCM": -37.5}, "energy_without_thermal_terms_by_ωB97M-V_kJ_per_mol": -125.5, "centre": "Si2", "centre's_charge": 2.01, "centre's_neighbours": [{"atoms": "Si2–O5", "group": "OH(Si), which leaves", "length_ang": 4.874, "bond_order": 0, "charge": -0.89, "hydrogen_bonds_accepted": 2}, {"atoms": "Si2–F1", "group": "F", "length_ang": 1.693, "bond_order": 0.51, "charge": -0.65, "hydrogen_bonds_accepted": 0}, {"atoms": "Si2–F3", "group": "F", "length_ang": 1.724, "bond_order": 0.47, "charge": -0.62, "hydrogen_bonds_accepted": 1}, {"atoms": "Si2–F4", "group": "F", "length_ang": 1.683, "bond_order": 0.53, "charge": -0.65, "hydrogen_bonds_accepted": 0}, {"atoms": "Si2–F7", "group": "F", "length_ang": 1.688, "bond_order": 0.51, "charge": -0.65, "hydrogen_bonds_accepted": 0}, {"atoms": "Si2–F8", "group": "F", "length_ang": 1.688, "bond_order": 0.52, "charge": -0.65, "hydrogen_bonds_accepted": 0}, {"atoms": "Si2–O10", "group": "OH₂", "length_ang": 1.879, "bond_order": 0.41, "charge": -0.71, "hydrogen_bonds_accepted": 0}]}], "barrier": {"at_25_C_kJ_per_mol": {"ωB97M-V": 33.1, "PBE0-D3(BJ)": 37.5, "r²SCAN-D4": 31.0, "LC-ωPBE-D3(BJ)": 40.5, "ωB97M-V in C-PCM": 33.4}, "range_over_the_methods_kJ_per_mol": 9.5, "that_range_as_percent_of_ωB97M-V's_barrier": 29, "by_ωB97M-V_it_runs": "from the separate reactants to saddle 1", "its_parts_by_ωB97M-V_kJ_per_mol": {"energy_in_a_vacuum": -57.0, "the_continuum": 21.7, "zero_point_energy": 7.1, "thermal_enthalpy": -3.4, "minus_T_times_entropy": 64.8}, "the_same_rise_by_the_structures'_B3LYP-D4_kJ_per_mol": 34.8}, "rates": [{"celsius": 25, "barrier_by_ωB97M-V_kJ_per_mol": 33.1, "log10_of_the_rate_per_second_with_1_mol_per_L_of_etchant": {"ωB97M-V": 7.0, "PBE0-D3(BJ)": 6.2, "r²SCAN-D4": 7.4, "LC-ωPBE-D3(BJ)": 5.7, "ωB97M-V in C-PCM": 6.9}, "log10_of_the_dilute_rate_constant_from_the_separate_reactants_by_ωB97M-V_L_per_mol_s": 7.0}, {"celsius": 80, "barrier_by_ωB97M-V_kJ_per_mol": 44.9, "log10_of_the_rate_per_second_with_1_mol_per_L_of_etchant": {"ωB97M-V": 6.2, "PBE0-D3(BJ)": 5.6, "r²SCAN-D4": 7.0, "LC-ωPBE-D3(BJ)": 5.1, "ωB97M-V in C-PCM": 6.2}}], "another_path": {"mechanism": "associative: the centre takes a new group, and the bond breaks afterwards", "points": ["the reactants' complex", "saddle 1", "intermediate 1", {"point": "saddle 5", "what": "Between the two ends of its descents, Si2–F7 forms, H17 moves from O9 to O5, H23 moves from F7 to O12 and H24 moves from O12 to O9.", "unstable_mode_per_cm": "65i", "that_mode_mostly_changes": ["Si2–F7"], "free_energy_at_25_C_kJ_per_mol": {"ωB97M-V": 4.6, "PBE0-D3(BJ)": 15.6, "r²SCAN-D4": -0.5, "LC-ωPBE-D3(BJ)": 13.0, "ωB97M-V in C-PCM": 13.6}, "energy_without_thermal_terms_by_ωB97M-V_kJ_per_mol": -68.2, "centre": "Si2", "centre's_charge": 2.01, "centre's_neighbours": [{"atoms": "Si2–O5", "group": "O(Si), which leaves", "length_ang": 1.701, "bond_order": 0.61, "charge": -1.01, "hydrogen_bonds_accepted": 1}, {"atoms": "Si2–F1", "group": "F", "length_ang": 1.685, "bond_order": 0.52, "charge": -0.6, "hydrogen_bonds_accepted": 1, "angle_from_the_leaving_atom": 89}, {"atoms": "Si2–F3", "group": "F", "length_ang": 1.639, "bond_order": 0.57, "charge": -0.62, "hydrogen_bonds_accepted": 0, "angle_from_the_leaving_atom": 102}, {"atoms": "Si2–F4", "group": "F", "length_ang": 1.662, "bond_order": 0.57, "charge": -0.62, "hydrogen_bonds_accepted": 0, "angle_from_the_leaving_atom": 159}, {"atoms": "Si2–F7", "group": "FH", "length_ang": 2.451, "bond_order": 0.12, "charge": -0.53, "hydrogen_bonds_accepted": 1, "angle_from_the_leaving_atom": 81}, {"atoms": "Si2–F8", "group": "F", "length_ang": 1.68, "bond_order": 0.53, "charge": -0.62, "hydrogen_bonds_accepted": 0, "angle_from_the_leaving_atom": 90}], "other_changing_bonds": [{"atoms": "F7–H23", "length_ang": 1.069, "bond_order": 0.48}, {"atoms": "O12–H23", "length_ang": 1.304, "bond_order": 0.34}]}, "intermediate 3", "saddle 4", "the products' complex"], "barrier_at_25_C_kJ_per_mol": {"ωB97M-V": 33.1, "PBE0-D3(BJ)": 37.5, "r²SCAN-D4": 29.4, "LC-ωPBE-D3(BJ)": 40.5, "ωB97M-V in C-PCM": 35.2}}, "a_third_path": {"mechanism": "associative: the centre takes a new group, and the bond breaks afterwards", "points": ["the reactants' complex", {"point": "held point 1", "what": "No lower saddle was found for this part, in which Si2–O9 forms and H16 moves from F8 to F7. In its place this is the structure relaxed with Si2–O9 held apart, from which DFT falls to the bonded side when it's let go.", "force_left_on_that_bond_eV_per_ang": 0.09, "free_energy_at_25_C_kJ_per_mol": {"ωB97M-V": 38.1, "PBE0-D3(BJ)": 37.0, "r²SCAN-D4": 33.6, "LC-ωPBE-D3(BJ)": 39.2, "ωB97M-V in C-PCM": 33.4}, "energy_without_thermal_terms_by_ωB97M-V_kJ_per_mol": -23.1, "centre": "Si2", "centre's_charge": 2.13, "centre's_neighbours": [{"atoms": "Si2–O5", "group": "O(Si), which leaves", "length_ang": 1.575, "bond_order": 0.81, "charge": -1.01, "hydrogen_bonds_accepted": 0}, {"atoms": "Si2–F1", "group": "F", "length_ang": 1.584, "bond_order": 0.66, "charge": -0.56, "hydrogen_bonds_accepted": 0, "angle_from_the_leaving_atom": 114}, {"atoms": "Si2–F3", "group": "F", "length_ang": 1.586, "bond_order": 0.66, "charge": -0.56, "hydrogen_bonds_accepted": 0, "angle_from_the_leaving_atom": 113}, {"atoms": "Si2–F4", "group": "F", "length_ang": 1.587, "bond_order": 0.66, "charge": -0.57, "hydrogen_bonds_accepted": 0, "angle_from_the_leaving_atom": 110}, {"atoms": "Si2–O9", "group": "OH₂", "length_ang": 3.367, "bond_order": 0, "charge": -0.79, "hydrogen_bonds_accepted": 1, "angle_from_the_leaving_atom": 70}]}, {"point": "intermediate 4", "what": "an adduct", "molecules": "Si₂H₅O₂F₃ + HF₂⁻ + 3 H₂O", "free_energy_at_25_C_kJ_per_mol": {"ωB97M-V": 12.1, "PBE0-D3(BJ)": 8.9, "r²SCAN-D4": -0.8, "LC-ωPBE-D3(BJ)": 10.5, "ωB97M-V in C-PCM": 11.0}, "energy_without_thermal_terms_by_ωB97M-V_kJ_per_mol": -61.2, "centre": "Si2", "centre's_charge": 2.02, "centre's_neighbours": [{"atoms": "Si2–O5", "group": "O(Si), which leaves", "length_ang": 1.655, "bond_order": 0.68, "charge": -1.01, "hydrogen_bonds_accepted": 1}, {"atoms": "Si2–F1", "group": "F", "length_ang": 1.633, "bond_order": 0.61, "charge": -0.59, "hydrogen_bonds_accepted": 0, "angle_from_the_leaving_atom": 119}, {"atoms": "Si2–F3", "group": "F", "length_ang": 1.674, "bond_order": 0.53, "charge": -0.64, "hydrogen_bonds_accepted": 0, "angle_from_the_leaving_atom": 93}, {"atoms": "Si2–F4", "group": "F", "length_ang": 1.692, "bond_order": 0.51, "charge": -0.63, "hydrogen_bonds_accepted": 0, "angle_from_the_leaving_atom": 93}, {"atoms": "Si2–O9", "group": "OH₂", "length_ang": 1.724, "bond_order": 0.57, "charge": -0.74, "hydrogen_bonds_accepted": 0, "angle_from_the_leaving_atom": 119}]}, {"point": "saddle 6", "what": "Between the two ends of its descents, Si2–F8 forms, H16 moves from F8 to O10 and H19 moves from O10 to F7.", "unstable_mode_per_cm": "106i", "that_mode_mostly_changes": ["Si2–F8", "O10–H16"], "free_energy_at_25_C_kJ_per_mol": {"ωB97M-V": 31.1, "PBE0-D3(BJ)": 34.6, "r²SCAN-D4": 17.6, "LC-ωPBE-D3(BJ)": 34.5, "ωB97M-V in C-PCM": 29.2}, "energy_without_thermal_terms_by_ωB97M-V_kJ_per_mol": -50.9, "centre": "Si2", "centre's_charge": 1.99, "centre's_neighbours": [{"atoms": "Si2–O5", "group": "O(Si), which leaves", "length_ang": 1.666, "bond_order": 0.65, "charge": -1.04, "hydrogen_bonds_accepted": 0}, {"atoms": "Si2–F1", "group": "F", "length_ang": 1.663, "bond_order": 0.55, "charge": -0.63, "hydrogen_bonds_accepted": 0, "angle_from_the_leaving_atom": 100}, {"atoms": "Si2–F3", "group": "F", "length_ang": 1.66, "bond_order": 0.56, "charge": -0.62, "hydrogen_bonds_accepted": 0, "angle_from_the_leaving_atom": 99}, {"atoms": "Si2–F4", "group": "F", "length_ang": 1.663, "bond_order": 0.55, "charge": -0.63, "hydrogen_bonds_accepted": 0, "angle_from_the_leaving_atom": 100}, {"atoms": "Si2–F8", "group": "FH", "length_ang": 2.319, "bond_order": 0.17, "charge": -0.54, "hydrogen_bonds_accepted": 0, "angle_from_the_leaving_atom": 180}, {"atoms": "Si2–O9", "group": "OH₂", "length_ang": 1.801, "bond_order": 0.48, "charge": -0.72, "hydrogen_bonds_accepted": 0, "angle_from_the_leaving_atom": 98}], "other_changing_bonds": [{"atoms": "F8–H16", "length_ang": 1.069, "bond_order": 0.48}, {"atoms": "O10–H16", "length_ang": 1.305, "bond_order": 0.34}]}, {"point": "intermediate 5", "what": "an adduct", "molecules": "Si₂H₅O₂F₄⁻ + HF + 3 H₂O", "free_energy_at_25_C_kJ_per_mol": {"ωB97M-V": -21.2, "PBE0-D3(BJ)": -12.8, "r²SCAN-D4": -30.0, "LC-ωPBE-D3(BJ)": -16.9, "ωB97M-V in C-PCM": -21.6}, "energy_without_thermal_terms_by_ωB97M-V_kJ_per_mol": -106.2, "centre": "Si2", "centre's_charge": 1.98, "centre's_neighbours": [{"atoms": "Si2–O5", "group": "O(Si), which leaves", "length_ang": 1.828, "bond_order": 0.45, "charge": -0.92, "hydrogen_bonds_accepted": 1}, {"atoms": "Si2–F1", "group": "F", "length_ang": 1.682, "bond_order": 0.53, "charge": -0.64, "hydrogen_bonds_accepted": 0, "angle_from_the_leaving_atom": 91}, {"atoms": "Si2–F3", "group": "F", "length_ang": 1.691, "bond_order": 0.5, "charge": -0.63, "hydrogen_bonds_accepted": 0, "angle_from_the_leaving_atom": 88}, {"atoms": "Si2–F4", "group": "F", "length_ang": 1.685, "bond_order": 0.53, "charge": -0.64, "hydrogen_bonds_accepted": 0, "angle_from_the_leaving_atom": 177}, {"atoms": "Si2–F7", "group": "F", "length_ang": 1.679, "bond_order": 0.52, "charge": -0.64, "hydrogen_bonds_accepted": 0, "angle_from_the_leaving_atom": 89}, {"atoms": "Si2–O11", "group": "OH₂", "length_ang": 1.869, "bond_order": 0.42, "charge": -0.72, "hydrogen_bonds_accepted": 0, "angle_from_the_leaving_atom": 89}]}, {"point": "saddle 7", "what": "Between the two ends of its descents, Si2–O12 breaks and H16 moves from O9 to F8.", "unstable_mode_per_cm": "85i", "that_mode_mostly_changes": ["Si2–O12"], "free_energy_at_25_C_kJ_per_mol": {"ωB97M-V": 3.6, "PBE0-D3(BJ)": 9.9, "r²SCAN-D4": -1.9, "LC-ωPBE-D3(BJ)": 9.9, "ωB97M-V in C-PCM": 1.2}, "energy_without_thermal_terms_by_ωB97M-V_kJ_per_mol": -73.8, "centre": "Si2", "centre's_charge": 2.03, "centre's_neighbours": [{"atoms": "Si2–O5", "group": "O(Si), which leaves", "length_ang": 1.677, "bond_order": 0.65, "charge": -1.01, "hydrogen_bonds_accepted": 1}, {"atoms": "Si2–F1", "group": "F", "length_ang": 1.646, "bond_order": 0.59, "charge": -0.6, "hydrogen_bonds_accepted": 0, "angle_from_the_leaving_atom": 145}, {"atoms": "Si2–F3", "group": "F", "length_ang": 1.631, "bond_order": 0.59, "charge": -0.61, "hydrogen_bonds_accepted": 0, "angle_from_the_leaving_atom": 109}, {"atoms": "Si2–F4", "group": "F", "length_ang": 1.687, "bond_order": 0.53, "charge": -0.62, "hydrogen_bonds_accepted": 0, "angle_from_the_leaving_atom": 91}, {"atoms": "Si2–F7", "group": "F", "length_ang": 1.704, "bond_order": 0.5, "charge": -0.61, "hydrogen_bonds_accepted": 1, "angle_from_the_leaving_atom": 88}, {"atoms": "Si2–O12", "group": "OH₂", "length_ang": 2.976, "bond_order": 0.06, "charge": -0.8, "hydrogen_bonds_accepted": 0, "angle_from_the_leaving_atom": 76}], "other_changing_bonds": [{"atoms": "F8–H16", "length_ang": 1.044, "bond_order": 0.51}, {"atoms": "O9–H16", "length_ang": 1.346, "bond_order": 0.31}]}, "intermediate 1", "saddle 2", "intermediate 2", "saddle 3", "intermediate 3", "saddle 4", "the products' complex"], "barrier_at_25_C_kJ_per_mol": {"ωB97M-V": 38.1, "PBE0-D3(BJ)": 37.0, "r²SCAN-D4": 33.6, "LC-ωPBE-D3(BJ)": 39.2, "ωB97M-V in C-PCM": 33.4}}, "other_minima": [{"point": "intermediate 6", "what": "an adduct", "molecules": "Si₂H₄O₂F₃⁻ + 2 HF + 3 H₂O", "free_energy_at_25_C_kJ_per_mol": {"ωB97M-V": 1.3, "PBE0-D3(BJ)": -1.8, "r²SCAN-D4": -10.3, "LC-ωPBE-D3(BJ)": 0.9, "ωB97M-V in C-PCM": -3.0}, "energy_without_thermal_terms_by_ωB97M-V_kJ_per_mol": -75.2, "centre": "Si2", "centre's_charge": 2.0, "centre's_neighbours": [{"atoms": "Si2–O5", "group": "O(Si), which leaves", "length_ang": 1.654, "bond_order": 0.68, "charge": -1.03, "hydrogen_bonds_accepted": 0}, {"atoms": "Si2–F1", "group": "F", "length_ang": 1.637, "bond_order": 0.6, "charge": -0.6, "hydrogen_bonds_accepted": 0, "angle_from_the_leaving_atom": 119}, {"atoms": "Si2–F3", "group": "F", "length_ang": 1.719, "bond_order": 0.48, "charge": -0.62, "hydrogen_bonds_accepted": 1, "angle_from_the_leaving_atom": 90}, {"atoms": "Si2–F4", "group": "F", "length_ang": 1.699, "bond_order": 0.51, "charge": -0.64, "hydrogen_bonds_accepted": 0, "angle_from_the_leaving_atom": 93}, {"atoms": "Si2–O9", "group": "OH", "length_ang": 1.68, "bond_order": 0.66, "charge": -0.84, "hydrogen_bonds_accepted": 1, "angle_from_the_leaving_atom": 122}]}, {"point": "intermediate 7", "what": "an adduct", "molecules": "Si₂H₆O₂F₄ + F⁻ + 3 H₂O", "free_energy_at_25_C_kJ_per_mol": {"ωB97M-V": -16.9, "PBE0-D3(BJ)": -9.3, "r²SCAN-D4": -26.7, "LC-ωPBE-D3(BJ)": -13.4, "ωB97M-V in C-PCM": -17.5}, "energy_without_thermal_terms_by_ωB97M-V_kJ_per_mol": -105.9, "centre": "Si2", "centre's_charge": 1.99, "centre's_neighbours": [{"atoms": "Si2–O5", "group": "OH(Si), which leaves", "length_ang": 1.858, "bond_order": 0.42, "charge": -0.88, "hydrogen_bonds_accepted": 0}, {"atoms": "Si2–F1", "group": "F", "length_ang": 1.676, "bond_order": 0.52, "charge": -0.64, "hydrogen_bonds_accepted": 0, "angle_from_the_leaving_atom": 88}, {"atoms": "Si2–F3", "group": "F", "length_ang": 1.687, "bond_order": 0.5, "charge": -0.63, "hydrogen_bonds_accepted": 0, "angle_from_the_leaving_atom": 87}, {"atoms": "Si2–F4", "group": "F", "length_ang": 1.678, "bond_order": 0.54, "charge": -0.64, "hydrogen_bonds_accepted": 0, "angle_from_the_leaving_atom": 178}, {"atoms": "Si2–F7", "group": "F", "length_ang": 1.678, "bond_order": 0.53, "charge": -0.64, "hydrogen_bonds_accepted": 0, "angle_from_the_leaving_atom": 90}, {"atoms": "Si2–O11", "group": "OH₂", "length_ang": 1.858, "bond_order": 0.43, "charge": -0.72, "hydrogen_bonds_accepted": 0, "angle_from_the_leaving_atom": 88}]}], "net_reaction": {"about": "That bond's reaction with the neutral reagent, between separate molecules in the continuum with no explicit water, each at 1 mol/L but for water, which is pure. Against eight measured equilibria, ωB97M-V's net reactions are 28 kJ/mol (109%) too favourable for the four in which HF replaces a borate's OH, and 6 (47%) off on average for the rest. Against the NBS tables (Wagman et al., J. Phys. Chem. Ref. Data 11, Suppl. 2, 1982), ωB97M-V in SMD hydrates a lone HF 14 kJ/mol (43%) too weakly, and a water 4 kJ/mol (16%) too strongly, which by itself makes the side with HF too high.", "smiles": "F + F[Si](F)(F)O[SiH3] >> F[Si](F)(F)F + O[SiH3]", "free_energy_at_25_C_kJ_per_mol": {"ωB97M-V": -10.3, "PBE0-D3(BJ)": -9.0, "r²SCAN-D4": -14.7, "LC-ωPBE-D3(BJ)": -5.9, "CCSD(T)": -10.4, "ωB97M-V in C-PCM": -7.1}, "energy_without_thermal_terms_by_ωB97M-V_kJ_per_mol": -5.2}, "other_saddles_or_held_points": {"about": "These are the structures' own B3LYP-D4 energies, with no thermal terms, above the reactants' complex. None is on the paths above.", "list": [{"between": ["intermediate 7", "intermediate 5"], "is_a_saddle": true, "energy_kJ_per_mol": -58.2, "changing_bonds_ang": ["O–H 1.20", "F–H 1.15"]}, {"between": ["the products' complex", "an adduct"], "is_a_saddle": true, "energy_kJ_per_mol": -26.8, "changing_bonds_ang": ["Si–O 2.86"]}, {"between": ["intermediate 6", "intermediate 4"], "is_a_saddle": true, "energy_kJ_per_mol": -24.8, "changing_bonds_ang": ["O–H 1.22", "O–H 1.19"]}, {"between": ["the products' complex", "intermediate 7"], "is_a_saddle": true, "energy_kJ_per_mol": -21.0, "changing_bonds_ang": ["Si–O 2.84", "O–H 1.07", "O–H 1.41"]}, {"between": ["the products' complex", "intermediate 5"], "is_a_saddle": true, "energy_kJ_per_mol": -14.9, "changing_bonds_ang": ["Si–O 2.76", "F–H 1.18", "O–H 1.53", "O–H 1.03", "O–H 1.17"]}]}, "starts_in_the_search": 8267, "series": ["Si–OSiH₃, with OH or F on the centre, in which what changes is the number of F groups on the centre", "Si–OSiH₃, with F or OSiH₃ on the centre, in which what changes is the number of OSiH₃ groups on the centre", "SiF₃ bound to another Si through O, in which what changes is the group that leaves", "Si–OSiH₃, with F or CH₃ on the centre, in which what changes is the number of CH₃ groups on the centre", "SiF₃ bound to SiH₃ through a bridge, in which what changes is the bridge", "SiF₃–OSiH₃ with each etchant"], "structures_ang": {"the separate cluster": ["F -0.840 -1.371 2.127", "Si -1.008 -0.107 1.184", "F -0.867 1.173 2.108", "F -2.503 -0.129 0.655", "O 0.038 -0.112 0.014", "Si 1.081 0.096 -1.262", "H 1.416 1.532 -1.351", "H 0.395 -0.367 -2.486", "H 2.287 -0.714 -0.989"], "the reactants' complex": ["F -1.661 0.573 -2.623", "Si -0.642 1.370 -1.707", "F -1.027 1.148 -0.188", "F -0.978 2.904 -1.976", "O 0.883 1.138 -2.049", "Si 2.141 0.137 -2.486", "F 0.830 -1.698 0.806", "F -0.196 -1.369 -1.216", "O -0.679 1.212 3.116", "O -2.757 -1.658 -0.058", "O -1.380 -1.422 2.396", "O 1.645 0.691 1.721", "H 2.672 -0.540 -1.287", "H 3.173 1.023 -3.067", "H 1.675 -0.833 -3.499", "H 0.308 -1.534 -0.257", "H -1.198 1.876 2.638", "H 0.163 1.130 2.602", "H -2.406 -1.547 0.854", "H -1.953 -1.580 -0.607", "H -0.554 -1.608 1.899", "H -1.261 -0.492 2.692", "H 1.802 1.264 0.956", "H 1.399 -0.185 1.338"], "saddle 1": ["F 0.557 -1.546 -0.483", "Si -1.024 -1.368 -0.484", "F -1.513 -0.133 0.395", "F -1.448 -2.586 0.483", "O -1.811 -1.678 -1.833", "Si -2.134 -1.163 -3.384", "F 1.099 1.923 -0.771", "F -0.332 0.474 -1.796", "O 2.969 0.621 0.672", "O 0.152 3.003 1.604", "O 1.656 -0.830 2.581", "O -0.524 0.733 3.129", "H -0.890 -1.131 -4.181", "H -2.791 0.160 -3.356", "H -3.061 -2.171 -3.944", "H 0.384 1.205 -1.285", "H 2.311 1.086 0.105", "H 3.484 0.073 0.061", "H -0.080 2.221 2.153", "H 0.465 2.626 0.757", "H 1.392 -1.676 2.189", "H 2.136 -0.351 1.859", "H 0.244 0.135 2.943", "H -1.242 0.373 2.587"], "intermediate 1": ["F 3.853 -0.163 -0.737", "Si 2.227 -0.253 -0.869", "F 1.490 0.575 -2.084", "F 2.397 -1.578 -1.908", "O 1.325 -1.103 0.213", "Si 0.830 -2.672 0.356", "F 2.113 1.152 0.095", "F -1.158 3.368 0.118", "O -1.626 -0.071 2.053", "O -1.209 1.488 -1.898", "O -2.259 -0.633 -0.523", "O 0.041 1.964 1.628", "H 1.999 -3.576 0.480", "H 0.004 -3.088 -0.802", "H 0.018 -2.752 1.593", "H -0.541 1.173 1.822", "H -1.885 -0.330 1.129", "H -1.208 -0.860 2.431", "H -1.199 2.219 -1.244", "H -0.272 1.264 -2.033", "H -1.903 0.131 -1.046", "H -3.213 -0.632 -0.694", "H 0.808 1.617 1.122", "H -0.632 2.761 0.798"], "saddle 2": ["F -0.421 -1.776 0.620", "Si 0.957 -1.924 -0.347", "F 0.444 -3.238 -1.171", "F 1.716 -2.596 0.960", "O 0.415 -0.601 -1.244", "Si 1.150 0.290 -2.427", "F 1.855 0.109 1.106", "F 2.466 -1.812 -1.089", "O -2.244 0.150 -0.906", "O 0.730 2.249 0.953", "O -1.815 1.643 1.372", "O -1.108 -0.518 2.969", "H 0.142 1.284 -2.872", "H 1.535 -0.550 -3.586", "H 2.339 1.012 -1.919", "H -2.433 0.669 -1.703", "H -1.318 -0.166 -1.022", "H -0.255 2.085 1.074", "H 0.828 2.680 0.089", "H 1.387 1.003 1.008", "H -2.053 1.159 0.543", "H -1.661 0.923 2.027", "H -0.826 -1.047 2.195", "H -1.829 -1.028 3.370"], "intermediate 2": ["F 1.450 -2.709 0.443", "Si 0.816 -1.275 1.107", "F -0.740 -2.016 1.237", "F 1.209 -1.812 2.668", "O 0.407 -0.720 -0.549", "Si 0.323 -1.628 -1.920", "F 2.363 -0.512 0.980", "F 0.174 0.162 1.733", "O -2.858 -0.452 0.572", "O -2.073 2.142 0.351", "O 0.193 1.760 -0.784", "O 2.275 2.188 0.711", "H -0.551 -2.815 -1.758", "H 1.658 -2.072 -2.394", "H -0.266 -0.751 -2.965", "H -2.082 -1.016 0.792", "H -3.183 -0.795 -0.275", "H 0.262 0.711 -0.712", "H -2.406 1.207 0.423", "H -2.716 2.606 -0.208", "H -0.696 2.002 -0.329", "H 0.968 2.086 -0.215", "H 3.060 2.484 0.225", "H 2.411 1.224 0.868"], "saddle 3": ["F 2.410 -0.910 -1.354", "Si 1.550 -0.842 0.105", "F 0.670 -2.245 -0.339", "F 2.709 -1.773 0.893", "O 0.299 0.174 -0.785", "Si 0.230 0.391 -2.442", "F 2.362 0.604 0.539", "F 0.616 -0.714 1.517", "O -2.074 -2.276 -0.409", "O 0.899 2.445 1.964", "O -1.183 1.543 0.542", "O -2.130 -0.615 1.824", "H -1.028 1.140 -2.676", "H 0.165 -0.908 -3.144", "H 1.368 1.196 -2.939", "H -2.365 -1.859 -1.234", "H -1.093 -2.264 -0.452", "H -0.537 1.988 1.160", "H 1.205 3.339 1.748", "H 1.515 1.840 1.496", "H -0.436 0.838 -0.143", "H -1.685 0.871 1.085", "H -1.185 -0.778 2.010", "H -2.282 -1.187 1.034"], "intermediate 3": ["F 2.090 -1.677 -1.435", "Si 1.274 -1.375 0.015", "F 0.091 -2.540 -0.397", "F 2.178 -2.513 0.851", "O 0.284 -0.108 -0.955", "Si 0.702 0.556 -2.444", "F 2.395 -0.133 0.378", "F 0.375 -0.950 1.370", "O -1.264 2.044 1.949", "O 1.395 2.253 1.277", "O -1.970 0.454 -0.115", "O -2.518 -2.182 0.336", "H 2.080 1.082 -2.389", "H -0.260 1.663 -2.648", "H 0.556 -0.436 -3.529", "H -0.297 2.115 1.744", "H -1.306 1.632 2.825", "H -1.813 0.991 0.708", "H 1.497 2.879 0.544", "H 1.749 1.404 0.935", "H -0.692 0.144 -0.572", "H -2.310 -0.430 0.169", "H -2.650 -2.469 1.252", "H -1.584 -2.403 0.132"], "saddle 4": ["F 0.779 1.533 -0.480", "Si -0.730 1.953 -0.955", "F -0.958 2.664 0.550", "F -0.504 0.992 -2.325", "O -0.936 -0.794 0.478", "Si -2.328 -1.560 0.023", "F -0.667 3.355 -1.767", "F -2.283 1.434 -0.905", "O 2.437 0.005 1.935", "O -0.156 0.758 2.592", "O 1.652 -0.770 -2.584", "O 1.470 -1.743 0.005", "H -2.315 -2.974 0.485", "H -2.501 -1.561 -1.451", "H -3.454 -0.849 0.665", "H 2.848 -0.417 2.705", "H 1.553 0.315 2.251", "H 1.662 -1.390 -0.895", "H -0.536 0.143 1.921", "H -0.319 1.631 2.196", "H 0.941 -0.100 -2.536", "H 2.451 -0.269 -2.806", "H 1.937 -1.151 0.640", "H -0.043 -1.205 0.260"], "the products' complex": ["F -0.585 2.195 1.559", "Si -2.016 1.304 1.713", "F -2.071 1.146 -0.003", "F -2.976 2.684 1.652", "O 1.293 -0.806 -1.178", "Si 2.392 -1.449 -2.245", "F -3.353 0.279 1.821", "F -1.888 1.372 3.395", "O -0.002 1.412 -1.678", "O -0.961 -0.251 1.763", "O 1.674 -0.193 1.511", "O -1.019 -2.023 -0.195", "H 3.520 -0.510 -2.465", "H 2.886 -2.701 -1.631", "H 1.747 -1.742 -3.549", "H 0.513 2.198 -1.439", "H -0.750 1.386 -1.038", "H 2.100 0.676 1.564", "H -0.201 -1.688 -0.630", "H 0.033 -0.112 1.758", "H 0.835 0.065 -1.406", "H 1.668 -0.417 0.552", "H -1.719 -1.910 -0.857", "H -1.118 -0.917 1.028"], "saddle 5": ["F -0.407 0.207 -2.103", "Si -1.204 -0.932 -1.152", "F -1.354 -2.089 -2.304", "F -2.611 -0.093 -1.435", "O 0.294 -1.334 -0.454", "Si 0.663 -2.334 0.807", "F -1.087 0.842 0.535", "F -2.002 -1.744 0.084", "O 2.414 0.343 -0.875", "O -0.086 2.976 -2.025", "O -1.963 0.123 3.065", "O 0.990 1.986 0.603", "H 2.144 -2.390 0.870", "H 0.155 -1.815 2.099", "H 0.142 -3.706 0.591", "H 2.493 0.682 -1.780", "H 1.664 -0.300 -0.901", "H -1.489 -0.696 3.274", "H 0.310 3.080 -1.145", "H -0.243 2.014 -2.086", "H 1.347 2.059 1.503", "H -1.659 0.349 2.163", "H -0.148 1.351 0.593", "H 1.636 1.421 0.074"], "held point 1": ["F -1.344 -1.759 0.024", "Si -0.858 -1.713 1.531", "F -1.559 -0.468 2.221", "F -1.476 -3.002 2.222", "O 0.709 -1.712 1.688", "Si 2.225 -1.018 1.711", "F -1.696 -0.827 -3.254", "F -3.242 0.363 -2.067", "O 0.437 0.985 -0.012", "O -2.235 1.724 -0.021", "O 2.379 2.824 0.463", "O 0.750 -0.626 -2.235", "H 2.166 0.267 2.436", "H 3.087 -1.975 2.439", "H 2.708 -0.849 0.328", "H -2.471 -0.235 -2.660", "H -0.504 1.281 -0.032", "H 0.556 0.438 -0.823", "H -2.603 1.333 0.786", "H -2.640 1.208 -0.761", "H 2.781 2.531 1.294", "H 1.665 2.159 0.287", "H 1.310 -0.223 -2.915", "H -0.145 -0.702 -2.651"], "intermediate 4": ["F 1.277 -3.408 0.187", "Si 0.758 -1.862 0.097", "F 2.196 -1.424 -0.640", "F -0.754 -2.358 0.672", "O 1.011 -0.845 1.378", "Si 0.143 -0.532 2.760", "F 0.764 2.273 -1.634", "F 0.902 0.359 -2.881", "O -0.070 -1.259 -1.290", "O 2.281 1.655 0.628", "O -1.615 2.022 -0.319", "O -2.406 -0.405 -1.135", "H -0.028 -1.767 3.560", "H 0.936 0.453 3.531", "H -1.180 0.046 2.432", "H -0.768 2.179 -0.795", "H 0.840 1.366 -2.257", "H 0.397 -0.639 -1.968", "H 1.956 0.763 0.852", "H 1.761 1.906 -0.161", "H -2.184 2.767 -0.562", "H -2.917 -0.831 -0.429", "H -2.212 0.520 -0.811", "H -1.089 -0.979 -1.216"], "saddle 6": ["F -0.914 -2.133 0.198", "Si -1.160 -1.082 -1.067", "F -2.619 -1.799 -1.403", "F -1.625 0.289 -1.885", "O -0.236 -1.819 -2.241", "Si 1.332 -1.767 -2.710", "F 0.949 -0.221 1.990", "F -2.446 -0.050 0.563", "O 0.136 -0.072 -0.331", "O -1.460 -0.080 2.721", "O 0.337 2.512 -0.486", "O 1.571 2.347 1.935", "H 1.490 -2.689 -3.861", "H 2.240 -2.203 -1.618", "H 1.726 -0.399 -3.134", "H -2.025 -0.081 1.544", "H 0.164 0.926 -0.506", "H 0.488 -0.224 0.628", "H -0.469 -0.170 2.530", "H -1.720 -0.877 3.211", "H 0.815 2.594 0.381", "H 0.963 2.821 -1.158", "H 1.362 1.383 2.044", "H 1.101 2.793 2.655"], "intermediate 5": ["F 3.163 0.658 1.056", "Si 1.639 -0.013 1.295", "F 1.022 1.433 1.918", "F 2.050 -0.551 2.838", "O 1.109 0.551 -0.361", "Si 0.928 2.138 -0.850", "F 2.081 -1.482 0.612", "F 0.220 -1.028 -1.862", "O -0.702 -2.794 -0.011", "O -2.285 0.073 -1.723", "O -0.067 -0.733 1.543", "O -2.169 0.694 0.933", "H 2.099 2.946 -0.448", "H -0.310 2.742 -0.309", "H 0.834 2.093 -2.328", "H 0.680 -0.296 -1.139", "H -0.148 -3.583 0.086", "H -0.361 -2.334 -0.808", "H -2.970 -0.587 -1.913", "H -1.433 -0.391 -1.875", "H -0.849 -0.121 1.348", "H -0.257 -1.578 1.037", "H -2.017 1.650 0.998", "H -2.259 0.512 -0.038"], "saddle 7": ["F -2.637 -1.574 1.310", "Si -1.003 -1.460 1.152", "F -0.446 -2.988 1.037", "F -0.895 -1.393 2.834", "O 0.291 -0.402 1.008", "Si 1.145 0.488 2.114", "F -1.253 -1.311 -0.526", "F -0.771 2.695 -0.457", "O -0.808 0.903 -2.037", "O 2.163 -1.191 -0.941", "O 1.637 0.455 -3.042", "O -2.244 1.234 1.392", "H 1.920 -0.392 3.022", "H 2.091 1.315 1.328", "H 0.267 1.372 2.911", "H -0.759 1.925 -1.161", "H -0.977 0.089 -1.514", "H 0.085 0.765 -2.462", "H 1.446 -0.945 -0.316", "H 2.024 -2.134 -1.119", "H 1.618 -0.047 -3.871", "H 1.901 -0.199 -2.345", "H -1.750 1.807 0.772", "H -3.046 0.989 0.908"], "intermediate 6": ["F -2.654 1.706 1.610", "Si -1.551 0.842 0.764", "F -0.414 1.137 2.019", "F -2.725 0.522 -0.421", "O -0.576 1.637 -0.309", "Si -0.579 1.939 -1.927", "F 0.551 -1.943 2.393", "F -1.655 -2.469 -0.714", "O -1.422 -0.813 1.027", "O 2.142 -1.360 0.746", "O 2.223 1.275 1.254", "O 0.929 -1.941 -1.590", "H 0.652 2.708 -2.225", "H -0.558 0.674 -2.703", "H -1.761 2.742 -2.327", "H 2.327 1.850 0.479", "H -1.607 -1.769 0.023", "H -0.727 -1.139 1.649", "H 1.716 -1.526 -0.141", "H 2.240 -0.372 0.838", "H 1.278 1.357 1.503", "H 1.300 -1.696 1.643", "H 0.873 -1.204 -2.218", "H -0.002 -2.157 -1.374"], "intermediate 7": ["F 2.159 -1.435 0.583", "Si 1.639 -0.011 1.298", "F 0.942 1.395 1.917", "F 2.108 -0.525 2.825", "O 1.044 0.545 -0.372", "Si 0.748 2.134 -0.832", "F 3.104 0.760 1.020", "F 0.171 -1.062 -1.869", "O -0.562 -2.861 -0.048", "O -2.332 -0.118 -1.646", "O -0.011 -0.829 1.546", "O -2.199 0.480 1.009", "H -0.519 2.637 -0.260", "H 0.640 2.100 -2.309", "H 1.877 2.992 -0.421", "H 0.666 -0.247 -1.082", "H -0.276 -2.342 -0.838", "H 0.039 -3.621 -0.007", "H -2.422 0.652 -2.229", "H -1.432 -0.476 -1.830", "H -0.834 -0.260 1.383", "H -0.164 -1.676 1.024", "H -2.099 1.440 1.107", "H -2.289 0.329 0.031"]}, "run_times": ["search by a learned potential (OrbMol-v2) plus a model of solvation (24 atoms): 631 s on 32 vCPUs (AMD EPYC).", "convergence of saddles, with the descents to their ends, by B3LYP-D4 in C-PCM water, in PySCF, 14 runs (24 atoms): 243 to 1,318 s each on 8 vCPUs (AMD EPYC, Intel Xeon).", "relaxation of the lowest candidates by B3LYP-D4 in C-PCM water, in PySCF, 9 runs (24 atoms): 222 to 613 s each on 8 vCPUs (AMD EPYC, Intel Xeon).", "vibrations by B3LYP-D4 in C-PCM water, in PySCF, 17 runs (24 atoms): 527 to 1,040 s each on 16 vCPUs (AMD EPYC, Intel Xeon).", "def2-TZVPD single points in PySCF, in four functionals in SMD water, and in ωB97M-V also in C-PCM and a vacuum, 24 runs (2 to 24 atoms): 11 to 1,019 s each on 4 vCPUs (AMD EPYC, Intel Xeon).", "search by a learned potential (OrbMol-v2) plus a model of solvation, 4 runs (2 to 9 atoms): 11 to 175 s each on 4 vCPUs (AMD EPYC, Intel Xeon).", "relaxation of the lowest candidates by B3LYP-D4 in C-PCM water, in PySCF, 5 runs (2 to 15 atoms): 12 to 178 s each on 4 vCPUs (AMD EPYC, Intel Xeon).", "vibrations by B3LYP-D4 in C-PCM water, in PySCF, 5 runs (2 to 15 atoms): 7 to 337 s each on 4 vCPUs (AMD EPYC).", "search by a learned potential (OrbMol-v2) plus a model of solvation (15 atoms): 422 s on 16 vCPUs (AMD EPYC)."]}